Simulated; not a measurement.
{"formula": "Cs3NaTl2F9", "space_group": "P-3m1", "property": "relaxed structure and formation energy", "method": {"name": "r²SCAN", "program": "our DFT code", "known_error": "On oxides and halides in our tests, it missed measured formation enthalpies by 0.07 eV per atom and volumes by 1% on average. Its competing phases and elements may have used any of our builds. Put on one zero, their energies agreed within 0.13 meV per atom in nine of ten, but about one magnetic run in fifty ended in another state."}, "notes": ["A learned potential took the relaxation's first steps, and DFT finished it. No distortion of lower symmetry was looked for, except any that an order of spins or orbitals brings, so the crystal may be unstable against one.", "The values with spin–orbit coupling rest on a further run, with no atom moved. All the others leave it out. In our tests on six compounds, our DFT code and VASP differed by 0.01 eV per atom on average in the coupling's effect on the formation energy.", "The hull is built from a list of measured and predicted phases of these elements, in the same method. Most of those were relaxed by a learned potential and then loosely by DFT, which in a few left the potential's cell as it was.", "Without spin–orbit coupling, which lowers free atoms of Tl, Pb, Bi and Po, the cohesive energy is too high.", "The states at the Fermi level are averaged over about 0.1 eV.", "A label such as Cs1 counts that element's sites, in the structure's order.", "The formation energy is relative to bcc Cs, bcc Na, hcp Tl and F₂ molecules.", "Our list of phases has no other structure of this formula, so none was compared."], "caution": "Some of these results are doubtful; see the notes after them.", "structure": {"cell": {"a": 6.437, "c": 7.929}, "sites": [["Cs", "1a", 0, 0, 0], ["Cs", "2d", "1/3", "2/3", 0.345], ["Na", "1b", 0, 0, 0.5], ["Tl", "2d", "1/3", "2/3", 0.8278], ["F", "3e", 0.5, 0, 0], ["F", "6i", 0.1684, 0.8316, 0.6709]], "relaxed_in": "r²SCAN", "before_relaxation": {"source": "a calculated one from the Alexandria database", "space_group": "P-3m1", "cell": {"a": 6.558, "c": 8.074}, "sites": [["Cs", "1a", 0, 0, 0], ["Cs", "2d", "1/3", "2/3", 0.3456], ["Na", "1b", 0, 0, 0.5], ["Tl", "2d", "1/3", "2/3", 0.8286], ["F", "3e", 0.5, 0, 0], ["F", "6i", 0.1693, 0.8307, 0.6718]]}}, "values": {"formation_energy_eV_per_atom": -2.553, "energy_above_hull_meV_per_atom": 56, "cohesive_energy_eV_per_atom": 3.57, "band_gap_eV": 0.0, "states_at_fermi_level_per_eV_per_atom": 0.11, "unenhanced_sommerfeld_coefficient_mJ_per_K2_per_mol_of_atoms": 0.26, "density_g_per_cm3": 5.84, "volume_Å3_per_atom": 18.97, "magnetic_order": "none", "formation_energy_with_spin_orbit_eV_per_atom": -2.535, "band_gap_with_spin_orbit_eV": 0.0, "states_at_fermi_level_with_spin_orbit_per_eV_per_atom": 0.11, "dimensions_of_bonding": 3, "is_polar": false, "nearest_neighbours_Å": {"Tl–F": 2.22, "Na–F": 2.32, "Cs–F": 3.17}, "neighbours": {"Cs1": "12 F (6 at 3.21 and 6 at 3.22 Å) [CsF₁₂ cuboctahedron]", "Cs2": "12 F (3 at 3.17, 6 at 3.22 and 3 at 3.31 Å) [CsF₁₂ cuboctahedron]", "Na": "6 F at 2.32 Å [NaF₆ octahedron]", "Tl": "6 F (3 at 2.22 and 3 at 2.31 Å) [TlF₆ octahedron]", "F1": "2 Tl at 2.31 Å (180° apart) and 4 Cs (2 at 3.22 and 2 at 3.31 Å)", "F2": "1 Tl at 2.22 Å, 1 Na at 2.32 Å and 4 Cs (1 at 3.17, 1 at 3.21 and 2 at 3.22 Å)"}, "shortest_distances_of_other_pairs_Å": {"Cs–Tl": 3.83, "Cs–Na": 3.91}, "lowest_mixture_of_other_formulas": [{"formula": "Cs2NaTlF6", "space_group": "Fm-3m", "share_of_atoms": 0.667, "formation_energy_eV_per_atom": -2.691, "structure_is_from": "the Materials Project"}, {"formula": "CsTlF3", "space_group": "R-3", "share_of_atoms": 0.333, "formation_energy_eV_per_atom": -2.446, "structure_is_from": "OQMD"}], "energy_above_that_mixture_meV_per_atom": 56}, "notes_on_the_results": {"notes": ["Through its 6 F, Na shares corners with 6 Tl. Through its 6 F, Tl shares corners with 3 Na and 3 Tl (Tl–F–Tl 180°). That count leaves out Cs.", "No moments survive from a start with parallel spins.", "Its Fermi level lies about 1.1 eV above a gap of about 2.5 eV, with 1 electron between them for every 15 atoms.", "In our runs, under 1% of the halogen-rich crystals that began from a measured structure were metals without moments. So the real crystal may distort, split its valences or take moments, and have a gap, though HSE06 seldom opened one in such a metal's own structure."]}, "run_times": {"relaxation_and_ground_state": ["The learned potential PET-MAD, first guess at the structure, which DFT may not use (15 atoms): 14 s on 4 vCPUs (Intel Xeon).", "Our DFT code, r²SCAN single point, 3 runs (15 atoms): from 6 s (100 k-points, light settings) to 21 s (100 k-points, spin-polarised, light settings) on 4 vCPUs (Intel Xeon), summing to 41 s.", "Our DFT code, r²SCAN single point (15 atoms, 448 k-points): 12 s on 16 vCPUs (Intel Xeon).", "Our DFT code, r²SCAN relaxation (15 atoms, 144 k-points, 5 steps): 11 s on 16 vCPUs (Intel Xeon).", "Our DFT code, r²SCAN single point with band energies (15 atoms, 144 k-points, bands at 125 k-points): 11 s on 16 vCPUs (Intel Xeon).", "Our DFT code, r²SCAN single point with density of states (15 atoms, 100 k-points, 800-point k-mesh for the density of states): 12 s on 16 vCPUs (Intel Xeon).", "Our DFT code, r²SCAN+SOC single point with density of states (15 atoms, 100 k-points, 800-point k-mesh for the density of states): 37 s on 16 vCPUs (Intel Xeon).", "Together these used 26 vCPU-minutes."]}}